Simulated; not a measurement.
{"formula": "LiMn3CrO8", "space_group": "R3m", "property": "relaxed structure and formation energy", "method": {"name": "r²SCAN+U (U = 1.7 eV on Mn and 1 eV on Cr)", "program": "dft", "known_error": "On oxides and halides with a U in our tests, it missed measured formation enthalpies by 0.03 eV per atom and volumes by 1% on average. Its competing phases and elements may have used any of our builds. Put on one zero, their energies agreed within 0.13 meV per atom in nine of ten, but about one magnetic run in fifty ended in another state."}, "notes": ["A learned potential took the relaxation's first steps, and DFT finished it. No distortion of lower symmetry was looked for, except any that an order of spins or orbitals brings, so the crystal may be unstable against one.", "The hull is built from a list of measured and predicted phases of these elements, in the same method. Most of those were relaxed by a learned potential and then loosely by DFT, which in a few left the potential's cell as it was.", "The energies of the metals with a U, and of O₂, F₂ and Cl₂, each have a shift that is fitted to measured formation enthalpies.", "A label such as O1 counts that element's sites, in the structure's order.", "The formation energy is relative to bcc Li, Mn's fitted energy, Cr's fitted energy and O₂'s fitted energy.", "The relaxed crystal is itself among the listed phases, one from the Materials Project.", "In our tests on oxides, the gap in r²SCAN with a U missed measured ones by 0.5 eV on average, and was about as often too wide as too narrow.", "r²SCAN+U can choose the wrong magnetic order, or give one to a crystal that really has none."], "caution": "Some of these results are doubtful; see the notes after them.", "values": {"formation_energy_eV_per_atom": -2.024, "energy_above_hull_meV_per_atom": 25, "band_gap_eV": 1.34, "gap_is_direct": true, "least_direct_gap_eV": 1.34, "density_g_per_cm3": 4.31, "volume_Å3_per_atom": 10.43, "magnetic_order": "ferromagnetic", "kind_of_order_is_decided_in_this_method": true, "net_moment_μB_per_formula_unit": 12.0, "dimensions_of_bonding": 3, "is_polar": true, "nearest_neighbours_Å": {"Mn–O": 1.89, "Li–O": 1.93, "Cr–O": 1.97}, "neighbours": {"Li": "4 O (3 at 1.93 and 1 at 2.02 Å) [LiO₄ tetrahedron]", "Mn": "6 O at 1.89 to 1.94 Å [MnO₆ octahedron, angles 83 to 97°]", "Cr": "6 O (3 at 1.97 and 3 at 1.99 Å) [CrO₆ octahedron, angles 81 to 99°]", "O1": "3 Mn at 1.91 Å", "O2": "3 Mn at 1.94 Å and 1 Li at 2.02 Å", "O3": "2 Mn at 1.92 Å, 1 Li at 1.93 Å and 1 Cr at 1.99 Å", "O4": "2 Mn at 1.89 Å and 1 Cr at 1.97 Å"}, "shortest_distances_of_other_pairs_Å": {"Mn–Mn": 2.84, "Mn–Cr": 2.88, "Li–Mn": 3.36, "Li–Cr": 3.37}, "lowest_mixture_of_other_formulas": [{"formula": "LiMnCrO4", "space_group": "Imma", "share_of_atoms": 0.538, "formation_energy_eV_per_atom": -2.232, "structure_is_from": "the Materials Project"}, {"formula": "MnO2", "space_group": "P4_2/mnm", "share_of_atoms": 0.462, "formation_energy_eV_per_atom": -1.836, "structure_is_from": "the Materials Project"}], "energy_above_that_mixture_meV_per_atom": 25}, "structure": {"cell": {"a": 5.724, "c": 14.335}, "sites": [["Li", "3a", 0, 0, 0], ["Mn", "9b", 0.1652, 0.8348, 0.4559], ["Cr", "3a", 0, 0, 0.6212], ["O", "3a", 0, 0, 0.3872], ["O", "3a", 0, 0, 0.8588], ["O", "9b", 0.1501, 0.8499, 0.7131], ["O", "9b", 0.1848, 0.8152, 0.1964]], "relaxed_in": "r²SCAN+U (U = 1.7 eV on Mn and 1 eV on Cr)", "before_relaxation": {"source": "a calculated one from the Materials Project", "space_group": "R3m", "cell": {"a": 5.834, "c": 14.549}, "sites": [["Li", "3a", 0, 0, 0], ["Mn", "9b", 0.1654, 0.8346, 0.4567], ["Cr", "3a", 0, 0, 0.6223], ["O", "3a", 0, 0, 0.3879], ["O", "3a", 0, 0, 0.8598], ["O", "9b", 0.1499, 0.8501, 0.7137], ["O", "9b", 0.185, 0.815, 0.1977]]}}, "notes_on_the_results": {"notes": ["Through its 4 O, Li shares corners with 9 Mn and 3 Cr. Through its 6 O, Mn shares edges with 4 Mn and 2 Cr, and corners with 3 Li. Through its 6 O, Cr shares edges with 6 Mn, and corners with 3 Li.", "Another structure of this formula, one from the Materials Project in space group C2/m, lies 50 meV per atom above the crystal.", "The gap depends on the magnetic order: on the k-points of the final runs in r²SCAN+U, an order with opposed spins at +2.5 meV per Mn or Cr atom has a gap about 0.5 eV wider than the given order's.", "Occupations of the d shells' natural orbitals, out of 1 for each spin, with U = 1 eV on Cr and 1.7 eV on Mn: Mn, majority 0.99 × 3, 0.52, 0.51 and minority 0.32, 0.31, 0.13, 0.10 × 2; Cr, majority 0.97 × 2, 0.96, 0.32 × 2 and minority 0.25 × 2, 0.10, 0.08 × 2.", "The band gap is direct, at the zone-boundary point k = (0, 0.5, 1). Both edges of the gap belong to the majority spin. Here k is in the reciprocal axes of the conventional cell."]}, "run_times": {"relaxation_and_ground_state": ["The learned potential PET-OMat, first guess at the structure, which DFT may not use (13 atoms): 9 s on 4 vCPUs (AMD EPYC).", "r²SCAN+U single point, 16 runs: from 12 s (13 atoms, 50 k-points, light settings) to 59 s (13 atoms, 7×7×7 k-mesh, spin-polarised) on 4 vCPUs (Intel Xeon), summing to 8.7 min.", "r²SCAN+U single point (26 atoms, 200 k-points, spin-polarised): 31 s on 16 vCPUs (Intel Xeon).", "r²SCAN+U relaxation (13 atoms, 4×4×4 k-mesh, spin-polarised, 6 steps): 33 s on 4 vCPUs (Intel Xeon).", "r²SCAN+U relaxation (26 atoms, 32 k-points, spin-polarised, 5 steps): 16 s on 16 vCPUs (Intel Xeon).", "r²SCAN+U single point with band energies, 2 runs (13 atoms, 400 k-points, spin-polarised): 15 s (bands at 25 k-points) and 30 s (bands at 61 k-points) on 16 vCPUs (Intel Xeon).", "Together these used 62 vCPU-minutes."]}}